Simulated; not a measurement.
{"formula": "BaP", "space_group": "P-62m", "property": "piezoelectric response", "method": {"name": "r²SCAN+rVV10, from the Berry phases and stresses of strained cells, the Born charges and the vibrations at Γ, at 0 K, with the response to a field in r²SCAN", "program": "dft", "known_error": "In our tests of r²SCAN on three crystals like wurtzite, d₃₃ was 2 to 20% from the measured one, and a soft crystal's coefficients, or those whose electrons' and atoms' parts largely cancel, can be much further off."}, "notes": ["The coefficients are the independent ones of one domain, in Voigt's notation, with x along a and y in the plane of a and b. e is for a held strain, and d for a free crystal. Both change sign in the inverted crystal."], "caution": "The crystal's structure or ground state is in some doubt; see the notes after the results.", "values": {"largest_longitudinal_e_C_per_m2": 0.11, "largest_longitudinal_d_pC_per_N": 3.6, "largest_shear_d_pC_per_N": 7.2, "size_of_hydrostatic_d_pC_per_N": 0.0, "largest_longitudinal_g_mV_m_per_N": 36.2, "largest_thickness_coupling_k2_percent": 0.2, "largest_shear_thickness_coupling_k2_percent": 0.8, "largest_clamped_film_e31f_C_per_m2": 0.17, "largest_harvesting_figure_GPa": 0.28, "e_C_per_m2": {"e11": -0.11}, "d_pC_per_N": {"d11": -3.6}, "elastic_constants_GPa": {"C11": 62.6, "C12": 31.9, "C13": 29.0, "C33": 65.8, "C44": 23.5}}, "structure": {"cell": {"a": 8.471, "c": 6.382}, "sites": [["Ba", "3f", 0.3006, 0, 0], ["Ba", "3g", 0.6375, 0, 0.5], ["P", "2e", 0, 0, 0.3252], ["P", "4h", "1/3", "2/3", 0.1799]], "relaxed_in": "r²SCAN+rVV10", "starting_structure": "a calculated one from the Open Quantum Materials Database"}, "ground_state": {"method": "r²SCAN+rVV10", "program": "dft", "energy_above_hull_meV_per_atom": 3, "magnetic_order": "none"}, "notes_on_the_results": {"notes": ["The longitudinal e is largest in size along a, at −0.11 C/m². Of that, +0.01 comes from the electrons with the atoms held, and −0.12 from the atoms' shifts, to which the vibration at 199 cm⁻¹ (90% P, by kinetic energy) gives −0.15.", "A plate's most nearly longitudinal thickness vibration has a coupling k² of up to 0.2%, with the plate's normal along a. Along it, the static permittivity with the cell held is 11.2, and the stiffness against stretching is 63 GPa. A shear thickness vibration's k² is up to 0.8%, with the normal along the lattice's [1 −1 0]. Its motion is along (x, y, z) = (0.50, 0.87, 0.00), with an e of 0.11 C/m² in size and a stiffness at zero field of 15.4 GPa. The static permittivity along that normal is 11.2.", "In a film that its substrate holds in the plane, the transverse coefficient e₃₁,f, which is the charge on its faces for a stretch in the plane, is up to 0.17 C/m² in size, with the film's normal along a. With that normal, e₃₁,f is +0.17 C/m² for a stretch along (x, y, z) = (0.00, 1.00, 0.00), against +0.05 for one across that. Of the +0.17, −0.02 comes from the electrons with the atoms held, and +0.19 from the atoms' shifts, to which the vibration at 199 cm⁻¹ (90% P, by kinetic energy) gives +0.23. The harvesting figure e₃₁,f²/ε is up to 0.28 GPa, with the normal along a, where the film's relative permittivity is 11.2.", "In size, the largest longitudinal d is 3.6 pC/N, along a. The largest voltage coefficient g of a plate with electrodes on its faces, which is d over the free crystal's permittivity, both along its normal, is 36.2 mV m/N, along a. The largest shear coefficient of any cut is 7.2 pC/N in size, with the field along the lattice's [1 −1 0], and the shear in a plane that contains the field. The crystal isn't polar, so an equal pressure on all sides gives no polarisation.", "The remaining notes are on the crystal's structure and ground state.", "At its size, the gap in r²SCAN+rVV10 is typically 20 to 40% too narrow, by our tests, and can be under half the real one."]}, "run_times": {"this_property": ["r²SCAN+rVV10 finite-difference Γ-point phonons with their ground state (12 atoms, 80 k-points): 59 s on 16 vCPUs (AMD EPYC).", "r²SCAN DFPT permittivity and Born charges with their ground state (12 atoms, 80 k-points, further k-points of its own for the field's response): 26 s on 16 vCPUs (AMD EPYC).", "r²SCAN+rVV10 single point with Berry-phase polarisation, 3 runs (12 atoms, 252 k-points): 31 to 37 s each on 4 vCPUs (AMD EPYC), summing to 1.7 min.", "r²SCAN+rVV10 single point with Berry-phase polarisation, 2 runs (12 atoms, 252 k-points): 17 to 19 s each on 16 vCPUs (AMD EPYC).", "Together these used 39 vCPU-minutes."]}}